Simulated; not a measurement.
{"formula": "Sr2FeCuSn4", "space_group": "Amm2", "property": "magnetic ground state among collinear orders", "method": {"name": "r²SCAN", "program": "dft", "known_error": "On metals of V to Ni other than oxides and halides in our tests, it told rightly whether a magnet has a net moment or is an antiferromagnet in 82 of 96, made strong magnets' net moments 14% too large on average, and gave moments to 13 of 22 that have no magnetic order. Its competing phases and elements may have used any of our builds. Put on one zero, their energies agreed within 0.13 meV per atom in nine of ten, but about one magnetic run in fifty ended in another state."}, "notes": ["The moments are spins alone, and a site's is that within a sphere whose radius is about 0.4 of its atom's shortest bond.", "The values with spin–orbit coupling rest on a further run, with no atom moved and the spins started along c. All the others leave it out.", "r²SCAN puts the magnetic metals Cr, Fe and Co too low in energy beside many of their compounds, so one that has been made can seem unstable, most of all where that element is among its competing phases.", "Plain r²SCAN's moments in the antiferromagnetic metals that we tested were about right where the measured ones are large, but 1 to 2 μB too high where those are about 2 μB or less. Plain r²SCAN also gives moments, small or large, to many metals that have no magnetic order."], "caution": "Some of these results are doubtful; see the notes after them.", "structure": {"cell": {"a": 4.539, "b": 4.688, "c": 19.43}, "sites": [["Sr", "2a", 0, 0, 0], ["Sr", "2b", 0.5, 0, 0.2151], ["Fe", "2a", 0, 0, 0.7881], ["Cu", "2b", 0.5, 0, 0.4343], ["Sn", "2a", 0, 0, 0.3599], ["Sn", "2a", 0, 0, 0.6542], ["Sn", "2b", 0.5, 0, 0.5659], ["Sn", "2b", 0.5, 0, 0.8605]], "relaxed_in": "r²SCAN", "starting_structure": "a calculated one from the Open Quantum Materials Database"}, "values": {"magnetic_order": "antiferromagnetic", "kind_of_order_is_decided_in_this_method": true, "net_moment_μB_per_formula_unit": 0.0, "site_moments_μB": {"Fe": [2.78, -2.78]}, "with_spin_orbit": {"sizes_of_spin_moments_μB": {"Fe": 2.77}}, "without_it_on_the_same_k_points": {"sizes_of_spin_moments_μB": {"Fe": 2.77}}, "list_of_orders": [{"order": "the ground state's order (spins opposed in none of the Fe–Fe pairs at 4.55 Å, all at 4.70 Å and half at 9.96 Å)", "energy_meV_per_magnetic_atom": -11.4}, {"order": "spins opposed in all of the Fe–Fe pairs at 4.55 Å, all at 4.70 Å and half at 9.96 Å", "energy_meV_per_magnetic_atom": -6.1}, {"order": "parallel spins", "energy_meV_per_magnetic_atom": 0}, {"order": "spins opposed in all of the Fe–Fe pairs at 4.55 Å, none at 4.70 Å and none at 9.96 Å", "energy_meV_per_magnetic_atom": 13.1}]}, "ground_state": {"method": "r²SCAN", "program": "dft", "energy_above_hull_meV_per_atom": 96}, "notes_on_the_results": {"notes": ["By their coarse meshes of k-points, the list's energies can be several meV off.", "Spins are parallel out to 4.54 Å, and opposed in all of the Fe–Fe pairs at 4.69 Å and in all at 6.53 Å. The spins form alternating (011) layers, 4.6 Å apart.", "This is the lowest state found from seven collinear starts. The list's distances and energies, per Fe, are from rougher runs with fewer k-points, on the structure relaxed from parallel spins. With the two compared states relaxed and with the full k-points, this state lies 7.2 meV per Fe below parallel spins. The list leaves out further states, from +14.7 up."]}}